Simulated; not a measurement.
{"formula": "Ba8AsP3Br4", "space_group": "R-3m", "property": "refractive index and optical absorption", "method": {"name": "r²SCAN+rVV10 by independent particles, moved to HSE06's gap, without excitons, local fields, phonons or spin–orbit coupling", "program": "dft", "known_error": "In our tests on 54 crystals with direct gaps over 1.2 eV, it missed the refractive index measured below the gap by 3% on average, while Abbe numbers were about a quarter too high, and absorption near the edge was often only half the measured."}, "notes": ["The onsets share the error of HSE06's gap. In our tests on 150 semiconductors to which it gave 1 to 4 eV, HSE06 missed the measured gap by 0.3 eV on average, and was up to about 1 eV too narrow in ionic ones.", "The remaining notes are on the crystal's structure and ground state.", "The gap in r²SCAN+rVV10 is typically 20 to 30% too narrow, by our tests."], "caution": "Some of these results are doubtful; see the notes after them.", "values": {"refractive_index_at_long_wavelengths": 2.33, "electronic_permittivity": 5.42, "refractive_index_at_589_nm": 2.69, "refractive_index_at_589_nm_by_polarisation": {"across c": 2.7, "along c": 2.66}, "birefringence_at_long_wavelengths": 0.023, "birefringence_at_589_nm": 0.047, "abbe_number": null, "onset_of_direct_absorption_at_1_per_μm_eV": 1.85, "onset_above_band_gap_eV": 0.03, "onset_of_direct_absorption_at_10_per_μm_eV": 2.52, "direct_absorption_at_589_nm_per_μm": 6.1, "efficiency_of_an_ideal_solar_cell_0.5_μm_thick_by_direct_absorption_percent": 25.6}, "structure": {"cell": {"a": 9.394, "c": 23.334}, "sites": [["Ba", "6c", 0, 0, 0.2615], ["Ba", "18h", 0.165, 0.835, 0.5944], ["As", "3a", 0, 0, 0], ["P", "9e", 0.5, 0, 0], ["Br", "3b", 0, 0, 0.5], ["Br", "9d", 0.5, 0, 0.5]], "relaxed_in": "r²SCAN+rVV10", "starting_structure": "a calculated one from the Alexandria database"}, "ground_state": {"method": "r²SCAN+rVV10", "program": "dft", "energy_above_hull_meV_per_atom": 1, "magnetic_order": "none"}, "notes_on_the_results": {"notes": ["Every transition is moved up by 0.46 eV, which makes the least direct gap 1.82 eV, as in HSE06. That is also its band gap. The calculated cell is nearly 4 copies of a smaller one, whose bands it folds together, so the least direct gap here may be an indirect gap of that smaller cell.", "The transition across r²SCAN+rVV10's least direct gap, at Γ in this cell's folded zone, is weak: its Kane energy 2|p|²/m is 0.38 eV, as a mean over polarisations (0.56 across c and 0.00 along c). Several states lie at each end, and the Kane energy is summed over those at one end. The first transition at that point whose mean Kane energy is 1 eV or more lies 0.66 eV higher.", "Some polarisation reaches 1 per μm at 1.83 eV, and at 1.93 eV all of them do, a spread of 0.10 eV. By axis, it is first reached at 1.83 eV across c and 1.93 eV along c.", "Up to 9 eV, the mean ε₂, smoothed by 0.1 eV, has peaks of 3.9 at 3.0 eV, 4.9 at 4.1 eV, 5.1 at 4.7 eV and 6.6 at 6.7 eV.", "Light of 589 nm lies above the direct gap, so the index there is the real part of a complex one, which we haven't tested and which can change fast with the wavelength. The mean index rises by 0.0005 from 656 to 486 nm, for an Abbe number of 3571.6, which doesn't count, since the crystal absorbs at or near those wavelengths.", "Sunlight (AM1.5G) offers 19.2 mA/cm² above the band gap of 1.82 eV, of which a film 500 nm thick on a mirror, with no reflection at its front, absorbs 18.3. With only the radiative loss of a perfect absorber with that gap, a film's efficiency would be 25.6%.", "Spin–orbit coupling, which is left out, narrows the band gap by 0.05 eV, and may move the onsets by as much."]}, "run_times": {"this_property": ["HSE06 single point with band energies (16 atoms, 3×3×3 k-mesh, bands at 3 k-points): 83 s on 16 vCPUs (Intel Xeon).", "r²SCAN+rVV10 single point with independent-particle optics (16 atoms, 3×3×3 k-mesh, 209 bands, k·p interpolation between the k-points): 2.0 min on 4 vCPUs (Intel Xeon).", "r²SCAN+rVV10 single point with independent-particle optics (16 atoms, 3×3×3 k-mesh, 1 k-point for the optics, 68 empty bands): 63 s on 4 vCPUs (Intel Xeon).", "Together these used 34 vCPU-minutes."]}}